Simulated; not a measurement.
{"material": "amorphous As₇Sb₇Te₈₆", "family": "infrared chalcogenide glasses", "design": {"base": "Te", "second": "Sb", "second_percent": 7, "third": "As", "third_percent": 7, "fourth": null, "fourth_percent": 0}, "nominal_atomic_percent": {"As": 7.0, "Sb": 7.0, "Te": 86.0}, "method": "A learned potential (a NEP) made 4 melts of about 100 atoms at 1400 K. The DFT code then cooled them on r²SCAN+rVV10's own forces, from 1200 to 300 K at 14 K/ps under 0.3 GPa, at Γ, with large-core PAW datasets, a cutoff of 300 eV, a smearing of 0.15 eV, steps of 12 fs and a loose convergence of the electrons. It then relaxed the atoms and the volume at 0 K, with its usual datasets. The load was chosen to bring six trial glasses near their measured densities when a learned potential cooled them. So fast a quench leaves more disorder than a real glass has, and the composition may really crystallise or unmix. The DFT code calculated the cells in r²SCAN+rVV10 at Γ, without spin. A cell counts as relaxed if no force is over 0.15 eV/Å. A learned potential proposes how the ions follow a strain or a field, and directions in which it slides are pinned. That can leave one cell's modulus a fifth too high. The moduli are Voigt's averages, an upper bound. Neighbours are counted within 0.4 Å of the sum of their covalent radii but not across four-membered rings, and their means are over the atoms. The mean bond length averages each kind of bond's median. The formation energy is from the elements' crystals, in the same build and at the same cutoff but on their own k-meshes, with no correction. The electrons' responses are plain r²SCAN's. ε∞ and the Born charges are by perturbation theory, on a shifted 2×2×2 mesh. The spectrum is the DFT code's, of independent electrons on a 2×2×2 mesh, with the empty bands raised by HSE06's shift. Tauc's line is fitted where α is 100,000 to 400,000 per cm. The index is at 1550 nm, from that spectrum alone. The index leaves out the defects' absorption, below the Tauc gap or under 0.25 eV in r²SCAN. From that cut up to the foot of the range of Tauc's fit, or to 0.2 eV above the cut if that is higher, ε₂ is capped by a curve of Tauc's form, (1 − cut/E)², which is scaled to meet the spectrum there, so that ε₂ falls to zero with no step. That shape is a choice. The index's standard error holds the cut and the cap still. A nearly gapless cell's index can be a fifth from the others'. The gap between a cell's HSE06 levels is left out where its gap at Γ in r²SCAN+rVV10 is under 0.25 eV, as such a cell may have a lower state with spin. In plain r²SCAN the mean gap of the cells whose HSE06 gaps are given is 0.64 eV at Γ, but 0.54 eV on the spectrum's mesh, so a gap at Γ can overstate a cell's band gap.", "check_against_measurements": "None of these values has been checked against measurements.", "density_g_per_cm3": {"mean": 5.64, "standard_error": 0.022, "cells": 4}, "youngs_modulus_gpa": null, "refractive_index": {"mean": 4.672, "standard_error": 0.062, "cells": 4}, "static_dielectric_constant": {"mean": 34.74, "standard_error": 1.687, "cells": 3}, "tauc_gap_ev": {"mean": 0.687, "standard_error": 0.026, "cells": 4}, "mean_coordination": {"mean": 2.295, "standard_error": 0.021, "cells": 4}, "mean_bond_length_angstrom": {"mean": 2.804, "standard_error": 0.006, "cells": 4}, "formation_energy_ev_per_atom": {"mean": 0.096, "standard_error": 0.002, "cells": 4}, "reuss_lower_bound_on_youngs_modulus_gpa": null, "neighbours": {"As": {"As": {"number": 0.214, "median_distance_angstrom": 2.508}, "Sb": {"number": 0.107, "median_distance_angstrom": 2.712}, "Te": {"number": 2.679, "median_distance_angstrom": 2.652}}, "Sb": {"As": {"number": 0.107, "median_distance_angstrom": 2.712}, "Te": {"number": 2.929, "median_distance_angstrom": 2.858}}, "Te": {"As": {"number": 0.218, "median_distance_angstrom": 2.652}, "Sb": {"number": 0.238, "median_distance_angstrom": 2.858}, "Te": {"number": 1.721, "median_distance_angstrom": 2.832}}}, "spectrum": {"note": "Near and below the gap it includes the defect states that so fast a quench leaves. There one cell's transition can dominate, and so coarse a mesh can exaggerate it.", "photon_energy_ev": [0.2, 0.7, 1.2, 1.7, 2.2, 2.7, 3.2, 3.7], "epsilon_2": [0.0, 1.326, 9.662, 17.593, 21.343, 20.285, 16.482, 12.451]}, "each_cells_hse06_gap_between_levels_at_gamma_ev": [0.939, null, 0.869, 0.997], "hse06_shift_of_the_spectrum_ev": 0.305, "each_cells_refractive_index": [4.672, 4.759, 4.495, 4.768], "notes_on_the_results": {"why_null": "Values of youngs_modulus_gpa and reuss_lower_bound_on_youngs_modulus_gpa that aren't known to be sound are left out.", "remarks": ["Cell 2 gave no response to a field. Its gap in r²SCAN is under 0.25 eV, at Γ or on a 2×2×2 mesh, which is too narrow for a response to a field.", "HSE06's highest filled and lowest empty levels at Γ may be a defect's.", "HSE06's shift is how much further apart it puts the six levels on each side of the gap, on average, than r²SCAN does.", "Tauc's line is fitted to the cells' mean r²SCAN spectrum of independent electrons, raised by HSE06's shift, where α is 100,000 to 400,000 cm⁻¹.", "The cells that have a spectrum have a mean density of 5.640 g/cm³.", "These cells' mean spectrum absorbs at the index's wavelength (α is about 10,000 cm⁻¹, before any cap), so that figure is the real part.", "The index depends on the place and the shape of its cut. With a linear ramp from 0.2 eV below the cut to 0.2 eV above it, in place of the cap, it would be 4.643."]}, "run_times": ["melt and quench on a learned NEP in LAMMPS, and an anneal on PET-MAD-S 1.6, of which only 4 hot melts are used here, 6 runs (100 atoms): 735 to 903 s each on 4 vCPUs (AMD EPYC, Intel Xeon).", "r²SCAN+rVV10 dynamics in the DFT code, for one of a quench's four stages, 16 runs (100 atoms): 175 to 236 s each on one H100.", "r²SCAN+rVV10 relaxation, 4 runs (100 atoms): 294 to 468 s each on 8 vCPUs (Intel Xeon).", "r²SCAN optical spectrum and HSE06 levels in the DFT code, 4 runs (100 atoms): 163 to 254 s each on 16 vCPUs (AMD EPYC, Intel Xeon).", "r²SCAN+rVV10 elastic constants in the DFT code, with the ions' moves proposed by the learned potential PET-MAD-S 1.6, 4 runs (100 atoms): 206 to 640 s each on 16 vCPUs (AMD EPYC, Intel Xeon).", "r²SCAN response to a field in the DFT code, 3 runs (100 atoms): 26 to 51 s each on one H100.", "r²SCAN+rVV10 force constants in the DFT code, along moves proposed by the learned potential PET-MAD-S 1.6, 3 runs (100 atoms): 209 to 275 s each on 16 vCPUs (AMD EPYC, Intel Xeon)."]}